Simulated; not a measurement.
{"material": "amorphous Hf₅₄Si₂₄La₁₁Ti₁₁ oxide", "nominal_atomic_percent": {"Hf": 18.34, "La": 3.74, "O": 66.04, "Si": 8.15, "Ti": 3.74}, "how_its_cells_were_made": "The learned potential PET-MAD-S 1.6 cooled 6 melts of about 100 atoms (starting temperature 4100 to 4400 K) at 89 to 98 K/ps, with its pressure corrected to DFT's, to 45% of their starting temperature, and then to 300 K in a few ps. VASP, in r²SCAN+rVV10 without spin, then relaxed each glass's atoms and volume at 0 K. Springs kept the hot anions from pairing. So fast a quench leaves more disorder than a real glass has, and the composition may really crystallise or unmix.", "cell": "Number 6 of 6. One cell's values scatter about the glass's.", "atoms_in_the_cell": {"Hf": 18, "La": 4, "O": 66, "Si": 8, "Ti": 4}, "structure": {"method": "A learned potential's quench, last relaxed in r²SCAN+rVV10 by our DFT code.", "cubic_cell_side_angstrom": 10.883, "positions_angstrom": {"Hf": [[8.88, 5.91, 2.08], [1.67, 7.22, 2.68], [6.44, 8.12, 3.09], [7.58, 6.81, 5.75], [7.96, 0.24, 0.21], [4.89, 1.86, 8.57], [3.84, 9.69, 9.5], [10.46, 2.75, 1.31], [8.33, 10.84, 5.4], [7.53, 3.16, 6.29], [6.45, 7.34, 10.64], [5.36, 0.51, 4.55], [5.95, 4.96, 3.19], [10.41, 3.14, 4.55], [2.37, 0.76, 0.47], [2.85, 10.32, 6.37], [7.29, 2.25, 2.61], [10.53, 6.65, 10.33]], "La": [[0.05, 10.3, 8.79], [4.8, 5.27, 7.71], [3.03, 2.85, 3.55], [7.75, 4.08, 9.93]], "O": [[5.03, 6.78, 3.97], [0.79, 3.07, 2.86], [9.26, 1.72, 5.53], [6.18, 3.24, 7.86], [7.53, 6.2, 3.79], [6.59, 0.78, 9.31], [7.05, 3.46, 4.2], [1.98, 9.95, 10.09], [8.41, 7.97, 2.43], [6.68, 9.33, 0.9], [3.56, 6.41, 6.2], [0.77, 3.18, 8.08], [4.49, 4.46, 4.63], [0.87, 9.31, 2.26], [1.23, 9.11, 6.95], [0.51, 1.38, 0.16], [8.54, 10.23, 9.38], [3.62, 4.97, 10.28], [4.62, 9.58, 5.44], [9.78, 5.42, 8.88], [0.52, 5.32, 6.28], [9.55, 7.18, 5.93], [10.3, 8.33, 9.57], [8.52, 2.1, 0.54], [7.12, 10.0, 7.07], [9.74, 10.0, 6.65], [9.31, 2.43, 2.96], [2.81, 6.59, 1.28], [5.37, 9.91, 2.98], [9.39, 10.37, 1.3], [6.63, 1.28, 5.93], [1.59, 6.54, 9.87], [5.22, 1.93, 3.21], [9.27, 4.26, 5.85], [2.45, 5.75, 3.81], [6.29, 5.81, 9.49], [4.13, 10.12, 0.68], [8.81, 3.15, 8.01], [4.18, 7.58, 10.16], [7.47, 4.33, 1.81], [0.56, 7.49, 4.51], [7.47, 0.49, 3.63], [2.96, 2.7, 0.84], [1.77, 0.84, 7.39], [6.8, 5.08, 6.27], [6.27, 0.89, 1.18], [6.08, 9.08, 9.19], [4.66, 4.27, 1.81], [4.54, 10.86, 7.75], [10.21, 5.33, 3.79], [7.18, 8.66, 4.87], [5.27, 3.06, 10.31], [2.51, 0.46, 2.53], [3.65, 0.95, 9.84], [10.67, 7.13, 1.61], [6.17, 7.36, 7.08], [10.04, 4.61, 0.78], [3.66, 8.7, 7.7], [6.06, 6.73, 1.6], [2.95, 8.65, 3.3], [8.36, 6.58, 0.14], [1.33, 2.73, 5.55], [3.38, 2.93, 7.53], [1.44, 10.21, 4.74], [3.56, 1.03, 5.2], [9.73, 9.77, 4.11]], "Si": [[4.14, 3.73, 0.37], [3.02, 6.47, 10.59], [7.1, 10.26, 8.64], [10.66, 6.18, 5.16], [5.5, 10.36, 1.44], [2.03, 9.97, 3.23], [3.77, 5.96, 4.72], [1.86, 2.45, 7.11]], "Ti": [[5.35, 8.94, 6.96], [10.28, 4.29, 7.57], [0.02, 9.04, 5.63], [9.87, 9.09, 2.41]]}}, "density": {"method": "The volume that VASP's r²SCAN+rVV10 gave after the learned potential's quench.", "known_error": "It was 4% from the measured density (root mean square) in 45 oxide glasses and dense films.", "g_per_cm3": 6.75}, "thermal_conductivity": {"method": "Calculated by the harmonic theory of Allen and Feldman, in r²SCAN+rVV10 without spin, by our plane-wave PAW DFT code. That relaxed the cell's atoms again at its volume, to 0.003 eV/Å, and found its force constants by perturbation theory, at 500 eV and Γ. They were interpolated to 4×4×4 wavevectors, with the long-ranged forces of the Born charges. A mode's diffusivity sums its couplings to the others by the heat flux, and we gave that sum's delta function a Gaussian's standard deviation of 1.2 meV, which is four spacings of the lower half of the modes. The modes have Bose–Einstein statistics, and the structure is frozen at every temperature. Anharmonicity, the long free paths of sound waves, any electrons' heat and a film's interfaces are left out.", "known_error": "It usually reads low, and it failed its check on films. For about 55 bulk oxide glasses at room temperature, it gave a median 0.8 of the measured value, and 0.65 to 1.1 for eight in ten. About a quarter of those were measured as diffusivities, which we multiplied by our own heat capacities. For 19 oxide and nitride films the median was 0.8 too, but that range was 0.5 to 1.6, and it predicted the changes between one laboratory's films no better than assuming none. In–Zn and In–Ga–Zn oxides read 0.45 to 0.75, and no oxide of Hf or Zr could be checked. Other temperatures are nearly unchecked, and the cold values can be much lower still, as Si₃N₄'s was at 100 K.", "at_300_k_w_per_m_k": 0.669, "along_x_y_and_z_at_300_k_w_per_m_k": [0.719, 0.647, 0.642], "by_temperature_w_per_m_k": {"100 K": 0.336, "150 K": 0.46, "200 K": 0.552, "250 K": 0.62, "300 K": 0.669, "400 K": 0.734, "500 K": 0.771, "600 K": 0.794}}, "dielectric_response": {"method": "Perturbation theory in r²SCAN+rVV10 by our DFT code, on a shifted 2×2×2 mesh, with the ions' part from the harmonic modes at Γ. One soft mode can dominate that part in a cell.", "known_error": "These weren't themselves checked against measurements. In 356 oxide cells both constants were a median 2% above those of a method in VASP, whose static constant erred by about 25% against measured oxides. That one was 1.6 to 1.8 times too high for five of nine films with much La or Zr, and only 0.4 to 0.6 of the four highest measured constants, those of Nb₂O₅, SrTa₂O₆, LaLuO₃ and a bismuth borate.", "electronic_dielectric_constant": 3.86, "static_dielectric_constant": 15.1, "mean_born_charges_e": {"Hf": 4.81, "La": 4.31, "O": -2.26, "Si": 3.45, "Ti": 4.36}}, "run_times": ["r²SCAN+rVV10 relaxation, perturbation theory with a field and Allen–Feldman sums in our DFT code (100 atoms): 646 s on 16 vCPUs (AMD EPYC)."]}